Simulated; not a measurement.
{"property": "migration barrier, by several methods", "host": "SiC", "host_structure": "3C", "defect": "interstitial Sn", "charge": 2, "unpaired_electrons": 0, "definition": "The highest point of the lowest path that was found on which the guest can travel without end in at least one direction, counted from the defect's lowest form (a form is a relaxed local minimum), at a fixed charge and spin. As for diffusion in equilibrium, the path needn't pass through that form, though a guest that starts there has to get out of it first. The guest may take a host atom's site while that atom stays beside it (within 3.3 Å for the lowest form, unless the path has a lower one, and about 4.7 Å on the way, or 0.3 Å more in the larger cell). It leaves out the energy to form the defect, and any trapping at others. That path is r²SCAN's, for travel in all three dimensions. A rough first look in r²SCAN tried the charges +4, +2 and 0, and set aside 0, for which it had no lowest form that held its carriers. This one was taken as the lowest of the rest over part of the gap. It needn't be the stable one at a given Fermi level.", "in_every_method": "The structures are r²SCAN's, in fixed supercells on the host's r²SCAN lattice, and the other methods' values are at those. A method shares the doubts of those that it builds on. There is no zero-point, thermal or spin–orbit term, and the two functionals have no added dispersion term. The values are for supercells with no spin polarisation, and a state with opposite moments on two parts of the defect can be lower. A charged cell has a uniform background, and no correction, which would nearly cancel in a barrier.", "check_against_measurements": "Only the two functionals were set against measurements of anything like this defect. The search can miss a lower form or path, which no later method would mend, and a measured barrier can include trapping or be along a harder direction.", "methods": [{"method": "r²SCAN", "program": "dft", "how": "Plane-wave PAW DFT, on the host's r²SCAN lattice, with the supercell fixed and all atoms free. Forms were relaxed from many starts and joined by climbing-image elastic bands, in r²SCAN at 420 eV, in 128 sites with one mean-value k-point. The search then went on from its low forms and hops in 250 sites with one mean-value k-point. In all it took 273 relaxations and 160 bands in r²SCAN. r²SCAN's barrier is from single points on the deciding structures, at 520 eV with 2×2×2 k-points. Those runs were made earlier, and aren't among the times below.", "known_error": "It missed 10 loosely measured barriers of interstitials, most in nitrides, by 0.43 eV on average (at worst 1.15 too low).", "doubts": ["Some of these results are doubtful; see the notes after them."], "barrier_eV": 3.94, "notes_on_the_results": {"doubts": ["The final single points moved r²SCAN's barrier by +0.29 eV, so it depends on the k-points, or on which electronic state a run finds.", "In r²SCAN another form that isn't compact lies up to 0.3 eV below the one that the barrier counts from. It isn't the zero here, so the barrier may be too low by that much, or the defect may break up before it travels.", "At the lowest form or the saddle a carrier is only weakly bound, and spreads over much of the supercell.", "At the highest saddle the closed shell isn't the lowest electronic state. With opposite spins free to part, and no net moment, a single point is lower in HSE06, at its own highest saddle in the smaller cell, by 0.19 eV. The barrier as calculated is the closed shell's, and so may be too high, though another hop, which wasn't tested, could limit its fall. That was in the earlier runs, in which HSE06 also relaxed the structures."]}}, {"method": "HSE06", "program": "dft", "how": "r²SCAN's value, plus the change from r²SCAN to HSE06 in self-consistent single points, in 128 sites at 520 eV with one mean-value k-point.", "known_error": "With its own structures it did about as well as r²SCAN on those.", "doubts": ["Some of these results are doubtful; see the notes after them."], "barrier_eV": 4.15, "notes_on_the_results": {"doubts": ["r²SCAN's value in the smaller cell, where this and the later corrections are taken, differs from the larger cell's by 0.20 eV."]}}, {"method": "RPA+ on r²SCAN's orbitals", "program": "dft", "how": "r²SCAN's value, plus the change from r²SCAN to exact exchange with random-phase correlation and a local short-range correction, evaluated once on r²SCAN's orbitals. That is for the whole cell of 128 sites at 500 eV, without the cores' correlation, at the one k-point (½, ½, 0).", "known_error": "It wasn't checked on this sort of defect, and was no nearer than r²SCAN to other guests' measured barriers. Another k-point moved its change by up to 0.24 eV in a test with a small gap, and by 0.03 or less in four others.", "doubts": ["Some of these results are doubtful; see the notes after them."], "barrier_eV": 3.85, "each_run_with_its_scf": ["23.0 minutes on 32 vCPUs, with 24 GiB", "23.8 minutes on 32 vCPUs, with 24 GiB"], "notes_on_the_results": {"doubts": ["r²SCAN's gap at that k-point is only 0.30 eV in one structure, and the RPA is unsure at small gaps."]}}, {"method": "RPA+ on HSE06's orbitals", "program": "dft", "how": "HSE06's value, plus the change from HSE06 to exact exchange with random-phase correlation and a local short-range correction, evaluated once on HSE06's orbitals. That is for the whole cell of 128 sites at 500 eV, without the cores' correlation, at the one k-point (½, ½, 0).", "known_error": "It wasn't checked on this sort of defect, and was no nearer than r²SCAN to other guests' measured barriers. Other k-points moved its change by up to 0.05 eV in five hops in Si and Ge.", "doubts": ["Some of these results are doubtful; see the notes after them."], "barrier_eV": 3.87, "each_run_with_its_scf": ["32.1 minutes on 32 vCPUs, with 38 GiB", "31.9 minutes on 32 vCPUs, with 38 GiB"], "notes_on_the_results": {"doubts": ["HSE06's gap at that k-point is only 0.48 eV in one structure, and the RPA is unsure at small gaps.", "The program warned of gap_may_close, as given below."]}}, {"method": "CCSD(T) embedded in RPA+", "program": "dft", "how": "The value in RPA+ on HSE06's orbitals, plus the change when coupled cluster with singles, doubles and perturbative triples replaces it for a region around the defect, in the same cell and at the same k-point. It keeps about 8 to 11 virtual natural orbitals for each occupied one, with an MP2 correction for more. The rest of the crystal stays in RPA+.", "known_error": "It wasn't checked on this sort of defect, and was no nearer than r²SCAN to other guests' measured barriers. A larger region or more virtual orbitals moved it by up to 0.03 eV in five simple closed-shell hops.", "why_null": "It wasn't run, since a region of whole shells, with all the nearest neighbours of the atoms that change, would have over about 48 occupied orbitals, the limit that was set for these machines' memory.", "barrier_eV": null}], "warnings_in_those_runs": {"gap_may_close": "In an SCF for embedding: The band gap may be spurious or overestimated because this calculation uses exact exchange with too few k-points."}, "structures": {"about": "r²SCAN's places in the smaller cell, in Å, of the atoms near the change, at the minimum and then at the saddle, where like atoms are paired by nearness. The saddle needn't lie beside the minimum, so the arrows needn't show a single hop, and an atom's periodic image may be nearer to the guest than the place that is shown.", "unit_cell_ang": [[4.356, 0.0, 0.0], [0.0, 4.356, 0.0], [0.0, 0.0, 4.356]], "supercell_ang": [[0.0, 8.713, 8.713], [8.713, 0.0, 8.713], [8.713, 8.713, 0.0]], "atoms": ["Sn 0.00 0.00 0.00 → 0.22 -1.05 1.09", "Si 2.16 2.16 -2.15 → 0.40 0.58 -0.59", "Si -0.01 -2.21 2.21 → 0.36 -2.74 2.73", "C -1.24 1.18 -1.18 → -1.17 1.18 -1.18", "C -1.10 -3.28 3.28 → -1.17 -3.36 3.37", "C 3.21 3.22 -3.22 → 3.28 3.27 -3.27", "C 3.26 1.12 -1.11 → 3.31 1.09 -1.10", "C 1.12 3.26 -1.12 → 1.08 3.27 -1.10", "C 1.12 1.12 -3.26 → 1.08 1.10 -3.27", "C -1.20 -1.20 1.20 → -1.68 -1.15 1.13", "C 1.09 -3.26 1.09 → 1.15 -3.31 1.06", "C 1.09 -1.09 3.26 → 1.15 -1.06 3.31", "C 1.18 -1.24 -1.18 → 1.16 -1.11 -1.14", "C 1.18 1.18 1.24 → 1.16 1.13 1.11", "Si 2.21 2.21 0.20 → 2.25 2.22 -0.03", "Si 2.21 -0.20 -2.21 → 2.25 0.02 -2.23", "Si -0.20 2.21 -2.21 → -0.02 2.25 -2.26", "Si 4.57 2.14 -2.14 → 4.39 2.19 -2.19", "Si 2.14 4.57 -2.14 → 2.19 4.36 -2.18", "Si 2.15 2.15 -4.57 → 2.19 2.18 -4.36", "Si -0.01 -4.34 4.34 → -0.02 -4.43 4.42", "Si 2.18 -2.16 4.34 → 2.24 -2.21 4.39", "Si 2.18 -4.34 2.16 → 2.24 -4.40 2.20", "Si 2.21 0.00 2.23 → 2.32 0.04 2.22", "Si 2.21 -2.23 0.00 → 2.31 -2.22 -0.04", "C 1.07 -5.42 3.24 → 1.08 -5.45 3.27", "C 1.07 -3.24 5.42 → 1.08 -3.28 5.45", "Si -2.21 -0.01 2.21 → -2.35 0.05 2.24", "C 3.26 -3.28 3.28 → 3.30 -3.28 3.27", "Si -2.18 -4.36 2.18 → -2.21 -4.38 2.17", "Si -2.18 -2.18 4.35 → -2.21 -2.17 4.38", "Si -2.21 -2.21 0.01 → -2.35 -2.25 -0.06", "Si 0.00 0.00 4.36 → -0.02 0.01 4.37", "Si 0.00 -4.36 -0.01 → -0.02 -4.37 -0.01", "C 3.26 -1.08 1.08 → 3.31 -1.09 1.09", "Si -2.23 0.00 -2.21 → -2.21 -0.01 -2.20", "Si -2.23 2.21 0.00 → -2.21 2.19 0.01", "Si 0.00 2.21 2.23 → -0.02 2.19 2.19", "Si 0.00 -2.23 -2.21 → -0.02 -2.19 -2.19", "C -1.09 1.09 3.26 → -1.10 1.06 3.25"]}, "run_times": ["r²SCAN single point, in the DFT code, 2 runs (129 atoms): 12 to 13 s each on 16 vCPUs (AMD EPYC).", "HSE06 single point, in the DFT code, 2 runs (129 atoms): 55 to 64 s each on 16 vCPUs (AMD EPYC).", "RPA+ single point on r²SCAN's orbitals, in the DFT code, 2 runs (129 atoms): 1,384 to 1,429 s each on 32 vCPUs (AMD EPYC).", "RPA+ single point on HSE06's orbitals, in the DFT code, 2 runs (129 atoms): 1,913 to 1,930 s each on 32 vCPUs (AMD EPYC)."]}